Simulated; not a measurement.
{"film": "Mo", "face": "Mo(110)", "precursor": "MoOCl3", "co_reactants": ["CH3OH"], "about": "A calculated cycle of thermal atomic layer deposition (ALD), in growth on one face of the film itself, so it says nothing of nucleation on another material. Its values are calculated, and use a measurement only where they say so. The precursor and the process may never have been tried, and volatility wasn't calculated. * marks an adsorbed species, (g) a gas and (s) a solid. Formulas show which atoms are joined, and no multiple bonds.", "caveat": "In rev-vdW-DF2's tests of this slab with Cl, CO and an adatom, a finer k-mesh than the energies' moved an energy of adsorption by up to 0.03 eV (1.5%), a wider cell (where the site was the same) by 0.02 eV (0.8%), and more held layers by 0.02 eV (0.9%), where the percentages are of those energies' mean size.", "series": ["Thermal ALD on Mo(110) with CH3OH, in which the metal's precursor changes", "Thermal ALD on Mo(110) from MoOCl3, in which the co-reactant changes", "Thermal ALD from MoOCl3 and CH3OH, in which the film or its face changes"], "conditions": "MoOCl3 at 10 Pa for 2 s, then CH3OH at 100 Pa for 10 s, each followed by 5 s in vacuum. Single MoOCl3 units are in equilibrium with larger molecules, which are taken to land as such units with no barrier.", "method": {"slab": "The slab was cut from the crystal at rev-vdW-DF2's lattice (a = 3.149 Å), and is 6.7 Å thick, with its lowest 50% of atoms held.", "dft": "Plane-wave PAW DFT in our DFT code. Each adsorbed fragment and each step was calculated alone on a slab about 11 to 14 Å wide. Learned potentials proposed poses and paths, and rev-vdW-DF2 gave the structures and the adsorbates' harmonic vibrations. r²SCAN+rVV10, optB88-vdW and RPBE are single points on those. optB88-vdW is close kin to rev-vdW-DF2, so their agreement shows little. RPBE has no dispersion, and can leave a molecule unbound on those structures, which acts as a false barrier to its landing, so its kinetics means little for bulky precursors.", "network": "The steps were listed by rule: the loss of each ligand, the scissions of small fragments, chosen transfers of H and of ligands, and the ways to volatile products. A step outside that list may be faster. A metal complex or silane that any of our cycles doses is taken only in the pose in which it lands, even where a step makes it on the face. Some have a form that is lower by 0.2 to about 2 eV, so such a step can be far too slow. No step here joins C* to C2*, which can matter. ", "rates": "Harmonic transition-state theory, on the adsorbates' own modes less a saddle's lowest, with those under 50 cm⁻¹ raised to that, and ideal gases with their full entropy. There's no tunnelling, and equivalent paths count once. Diffusion and a molecule's landing in its adsorbed state are assumed to have no barrier. An atom joins or leaves a solid, with no barrier, as a bare adatom. On a flat face a lone one usually lies well above the solid, so the last ligand may leave more easily at a real step or island. A metal atom can also do so with one of the face's O, as at a kink, and in a further run with one halogen. Either can give etching, which may or may not be real. Where DFT's layers of a compound film's own elements, or of Al or Zn, gather into islands, atoms also pass straight between those and the solids, which can speed etching as well as growth, though a step's values are a lone adatom's. Other atoms first have to leave theirs.", "simulation": "Our own mean-field rate equations, with 15 sites a nm² and nothing fitted to measurements, ran from the clean face for up to 100 cycles. Residues can go on building up for thousands, so even a growth that isn't marked as still changing may later fall, or stop. By-products never return, one with a metal, Si or B but no C or H leaves no faster than its vapour pressure in that functional allows (where it isn't also a reactant, and the calculated solids and 100 Pa of O2 can make it up; RPBE's is often many powers of ten above the others', and can give false etching), and the face keeps its structure. In a cycle, residues stay on top and block the face, and a solid that their chemical potentials favour is only noted. The precursor was also run by itself, on the steps that all its cycles on this face share, and once more with its metal's carbides, nitrides, oxides and phosphides free to grow and one atomic layer of the film within reach. Any carbon of its own can also become graphite, with no barrier, in a third such run, and in no other. In those three its own O, and its N except on a nitride, are crowded as its other fragments are. No other solid has a surface of its own, so the model can miss the growth of an oxide that ends a real window. The cycles ended sooner only where they repeated exactly, or were very slow to integrate. Any others are marked as still changing if their deposit varied by over 5% plus 0.005 atoms a nm² in the last 30, unless they swing. A swing's mean can depend on the time steps. Bare foreign adatoms that are under 1e-20 a site name no solid, unless the face also holds islands of them, or bare carbon chains.", "crowding": "A fragment's binding weakens as in DFT's layers of it, or of one with the same two or more atoms other than H, and steeply beyond the densest, which a small cell can make too sharp for a large ligand. Any other, and NH3, is raised by the layer's spreading pressure times its van der Waals footprint, and if it's volatile by at most its binding. Any attraction in DFT's layers is left out, unless single atoms gather into islands. A gas with a calculated vapour pressure counts as volatile above 1e-4 Pa, a sharp switch that can itself start or stop the growth. Only this cycle's own layers lend their curves, so another cycle on this face may crowd the same fragment differently. A molecule that may lie on top of the layer takes almost no room, so one that evaporates slowly can pile up past a layer. A metal complex's saddle is raised as its reactants are, and any other by the mean of its two sides. There are no hydrogen bonds between unlike species, so NH3 and H2O are hindered too much. In 5678 of our rev-vdW-DF2 calculations of a fragment or a saddle in a layer of another, made after this rule was chosen, the mean rise was 0.52 eV, and 0.80 eV by this rule, whose mean error was 0.50 eV (77% of the rises' mean size). 40% of those layers were of O, CO, Cl or F, and 75% on pure metals. A full layer can jam, since a step's products need their whole size in it, which can give a false lack of growth. Growth can be very sensitive to those sizes: making one residue 7% smaller cut one cycle's a hundredfold, and giving fragments that differ only in H their own sizes, in place of one, moved some onsets by over 200 K, in several functionals alike. The model also assumes that H crowds only H, that bare metal atoms crowd only each other, that a co-reactant's own O, N, halogen, Si, B, Al or Zn species crowd only each other (but for O beside a halide or oxide precursor), and that all the rest crowd each other. In DFT's layers those groups do crowd each other. The assumption stands in for a real layer's defects and for reactions on top of it, so the groups' amounts can add up to more than a real face holds. One further run has a single group."}, "checks_against_measurements": ["This model missed our pass mark against published processes (70% of each outcome right, and temperatures within 50 K, better than guessing their median and 75% in order). So did an earlier version, whose cases guided its changes. It ran at its own doses, on flat faces, and is fitted to no case, but wasn't built blind to any. Growth counted, self-limited or not, at any temperature that the paper tried, unless one foreign solid stayed favoured. The figures are rev-vdW-DF2's. Its new cases are too few for a pass. Of 6 processes that grew the metal, it grew it in 3, but all of those are just old cases with one more dose. In 6 that grew an oxide or a nitride, it grew no metal, but nothing else either. For 7 precursors, its temperatures of decomposition were a mean 219 K from the published ones (42% of the absolute temperature; +162 K with its sign), or 120 K (23%; +40 K) if their carbon can become graphite, against 85 K for guessing their median. Many of the published ones are only upper bounds, and one is disputed. On the old cases, which are no test of the changes, it grew the metal in 19 of the 24 that did (RPBE in 4, and rev-vdW-DF2 in 2 if every adsorbate crowds every other), and wrongly in 3 of the 11 that didn't. It was off by 78 K (16%; +58 K) in 18 lowest reported temperatures of growth, against 47 K for guessing, and by 267 K (50%; +255 K) in 8 of decomposition, or 126 K (24%; +37 K) with graphite, against 86 K. Temperatures outside 50 to 650 °C count as those ends, and without graphite 9 of the 15 precursors didn't decompose below 650 °C. Most of the processes that grew the metal burn the ligands of Ru, Rh or Ir, and none confirms the model's growth from a chloride, or of a silicide or an aluminide.", "Against the tabulated enthalpies of 26 whole reactions of 12 precursors (halides, carbonyls and RuO₄), for each molecule of precursor, the mean absolute error was 1.57 eV (47% of the mean size) in rev-vdW-DF2, 1.59 (47%) in r²SCAN+rVV10, 1.94 (57%) in optB88-vdW and 1.76 (52%) in RPBE. Every one was too far uphill in every method, so the methods' spread doesn't show this error. VASP repeated three of them in all but RPBE, and was a further 0.05 to 0.36 eV uphill (2% to 13% of the error). In rev-vdW-DF2, 93 differences between them of over 0.3 eV (5.1 on average) were 15% off, and 95% had the right sign. So rev-vdW-DF2 missed our pass mark (0.5 eV and 15%). For 3 that burn two precursors' ligands, the mean absolute error was 5.53 eV (8.9% of the mean size) in rev-vdW-DF2, 4.46 (7.1%) in r²SCAN+rVV10, 5.67 (9.1%) in optB88-vdW and 4.88 (7.8%) in RPBE. So rev-vdW-DF2 missed our pass mark (the same).", "Against 15 barriers of small molecules on Ru, Rh, Ir and NiAl, derived from measurements (three are those of functionals that match molecular beams, one of them RPBE), the mean absolute error was 0.41 eV (46% of the mean size) in rev-vdW-DF2, 0.50 (55%) in r²SCAN+rVV10, 0.35 (39%) in optB88-vdW and 0.16 (18%) in RPBE. On average rev-vdW-DF2 put the 7 from the gas 0.56 eV (77%) too low, the 5 splittings on the surface 0.29 eV (31%) too low and the 3 recombinations 0.28 eV (22%) too high. In rev-vdW-DF2, 29 differences between them of over 0.2 eV (0.87 on average) were 58% off, and 86% had the right sign. So rev-vdW-DF2 missed our pass mark (0.2 eV and 25%, with differences under 50% off and 85% right in sign). RPBE met it. Trends between faces are barely tested. No measured case had a halogen, a precursor or a large ligand, or was on Mo or a silicide.", "Against 9 binding energies of H, O and small molecules on Ru, Rh and Ir, derived from measurements, the mean absolute error was 0.33 eV (29% of the mean size) in rev-vdW-DF2, 0.49 (43%) in r²SCAN+rVV10, 0.33 (29%) in optB88-vdW and 0.29 (25%) in RPBE. In rev-vdW-DF2, all of them were too strong. RPBE's error is mostly that of NH₃ and two alkanes, which it binds too weakly or not at all. In rev-vdW-DF2, 7 differences between them of over 0.2 eV (0.61 on average) were 25% off, and 100% had the right sign. So rev-vdW-DF2 missed our pass mark (0.2 eV and 25%, with differences under 50% off and 85% right in sign). Trends between faces are barely tested. No measured case had a halogen, a precursor or a large ligand, or was on Mo or a compound."], "this_network": {"fragments": 56, "steps": {"with a saddle": 98, "with no saddle on their lowest proposed path": 4, "with an estimated top": 6, "dropped, since a fragment of theirs falls apart by itself": 2, "left out for want of a value": 1}, "layers": 11, "left_out": ["MoCl* + H* → Mo* + HCl*"]}, "how_steps_are_given": "Each functional's list is the reaction energy and the barrier (electronic, in eV), and log10 of the rate constant per second at 200, 300 and 400 °C. All are for the bare face, and count from reactants that lie apart, so crowding changes them. A rate is the constant times each reactant's coverage, and a landing's is for one site at its dose's pressure. The bonds and the prefactor are rev-vdW-DF2's, and the prefactor goes with the electronic barrier at 300 °C. The lists of fastest steps rank only scissions, chosen transfers and desorption, and not additions or most other reverse steps, which may be faster.", "cycle": {"simulation": "rev-vdW-DF2's at 375 °C", "outcome": "unlimited growth", "its last cycle's balance for each Mo atom, to two figures, without traces but with side reactions, which an endless supply of gas can make huge": "270000 MoOCl3(g) + 24 CH3OH(g) → Mo(s) + 5.2 MoOCl4(g) + 140000 MoCl4(g) + 140000 MoO2Cl2(g) + 0.3 MoCl3(g) + 1.1 MoOCl2(g) + 3.6 HCHO(g) + 21 CO(g) + 45 H2(g) + 0.21 HCl(g)", "doubt": "For its gases to leave at 375 °C, the model's crowding has to weaken their binding: MoO2Cl2's by at least 2.5 eV, MoCl4's by at least 3.2 eV, MoOCl4's by at least 3.7 eV, MoOCl2's by at least 2.5 eV and MoCl3's by at least 2.4 eV. On a real face they may stay, or react in another way.", "route": "One closed route along that cycle's net flows, for one unit of Mo. Others run beside it, so its net reaction needn't be the balance. By rev-vdW-DF2's free energies, about 1e-2 Pa of each by-product would stop it, and the model lets none build up. On balance this route takes up no CH3OH.", "net": {"reaction": "6 MoOCl3(g) → Mo(s) + 4 MoOCl4(g) + MoO2Cl2(g)", "electronic energy, and free energy at 200, 300 and 400 °C with each gas at 1 bar, in eV": {"rev-vdW-DF2": [-1.16, 0.78, 1.17, 1.56], "r²SCAN+rVV10": [-0.24, 1.7, 2.09, 2.48], "optB88-vdW": [-0.93, 1.02, 1.4, 1.79], "RPBE": [0.4, 2.34, 2.73, 3.12]}, "agreement": "The functionals agree on the sign at 300 °C, where they differ by up to 1.56 eV, or 84% of its mean size.", "by_other_methods": {"about": "Enthalpy at 298 K, partly from measurement. The gases and the solid's free atoms are in each method, in Gaussians, with rev-vdW-DF2's vibrations. The atoms condense by their elements' measured enthalpies of sublimation (CRC Handbook, 2000), and a compound forms from its elements in rev-vdW-DF2. It has no spin–orbit coupling, whose lowering of a heavy atom would put deposition further downhill. No rate or simulation uses it. Against the tabulated enthalpies of 12 reductions of gaseous halides and oxides by H₂, the mean absolute error was 0.46 eV (20% of the mean size) in ωB97M-V, 0.55 (23%) in ωB97M(2) and 0.35 (15%) in CCSD(T). So ωB97M-V missed our pass mark (0.5 eV and 15%). On the 26 reactions by which the slabs' methods were checked, the mean absolute error was 0.72 eV (21% of the mean size) in ωB97M-V, 0.85 (25%) in ωB97M(2) and 0.32 (9.4%) in CCSD(T). On the 3 that burn ligands, the mean absolute error was 1.68 eV (2.7% of the mean size) in ωB97M-V, 1.68 (2.7%) in ωB97M(2) and 0.32 (2.1%) in CCSD(T) (on the 1 that gave a value). No scored case had Rh or Ir.", "enthalpy_at_25_°C_eV": {"CCSD(T)": -0.01, "ωB97M-V": 0.81, "ωB97M(2)": 0.04}}}, "doses": [{"dose": "MoOCl3", "sum": "6 MoOCl3(g) → Mo(s) + 4 MoOCl4(g) + MoO2Cl2(g)", "steps": [{"step": "MoOCl3(g) → MoOCl3*", "times": "6", "rev-vdW-DF2": [-5.36, 0.0, 3.7, 3.7, 3.7], "r²SCAN+rVV10": [-5.81, 0.0, 3.7, 3.7, 3.7], "optB88-vdW": [-5.28, 0.0, 3.7, 3.7, 3.7], "RPBE": [-3.18, 0.0, 3.7, 3.7, 3.7]}, {"step": "MoOCl3* → MoOCl2* + Cl*, with no saddle by assumption", "note": "Many starts of MoOCl3* fell apart as they relaxed on the learned potential PET-MAD, so the simulation lets it split and rejoin with no saddle, beside any path that has one. DFT didn't test that.", "reaction_energy_eV": {"rev-vdW-DF2": -0.36, "r²SCAN+rVV10": -0.29, "optB88-vdW": -0.4, "RPBE": -0.56}}, {"step": "MoOCl3* + Cl* → MoOCl4*", "times": "5", "rev-vdW-DF2": [1.06, 1.06, 1.4, 3.3, 4.7], "r²SCAN+rVV10": [1.11, 1.11, 0.9, 3.0, 4.4], "optB88-vdW": [1.06, 1.06, 1.3, 3.3, 4.7], "RPBE": [0.89, 0.89, 3.2, 4.9, 6.0], "bonds_at_the_saddle": "Mo–Cl 2.58 Å", "log10_prefactor": 12.7}, {"step": "MoOCl4* → MoCl4* + O*", "note": "In DFT further bonds parted beyond its top.", "rev-vdW-DF2": [-1.16, 0.16, 10.8, 11.0, 11.2], "r²SCAN+rVV10": [-1.18, 0.18, 10.5, 10.8, 11.0], "optB88-vdW": [-1.22, 0.12, 11.1, 11.4, 11.5], "RPBE": [-1.12, 0.12, 11.1, 11.3, 11.5], "bonds_at_the_saddle": "Mo–O 2.56 Å", "log10_prefactor": 12.4}, {"step": "MoOCl4* → MoOCl4(g)", "times": "4", "rev-vdW-DF2": [6.07, 6.07, -46.6, -35.5, -27.7], "r²SCAN+rVV10": [6.79, 6.79, -54.3, -41.8, -33.1], "optB88-vdW": [5.98, 5.98, -45.6, -34.7, -27.0], "RPBE": [3.88, 3.88, -23.3, -16.2, -11.3], "log10_prefactor": 17.9}, {"step": "MoCl4* → MoCl2* + 2 Cl*, with no saddle by assumption", "note": "Many starts of MoCl4* fell apart as they relaxed on the learned potential PET-MAD, so the simulation lets it split and rejoin with no saddle, beside any path that has one. DFT didn't test that.", "reaction_energy_eV": {"rev-vdW-DF2": -0.99, "r²SCAN+rVV10": -0.95, "optB88-vdW": -0.99, "RPBE": -1.17}}, {"step": "MoOCl2* + O* → MoO2Cl2*", "note": "In DFT further bonds parted beyond its top.", "rev-vdW-DF2": [0.33, 0.62, 5.9, 7.1, 7.9], "r²SCAN+rVV10": [0.31, 0.66, 5.4, 6.7, 7.5], "optB88-vdW": [0.39, 0.61, 6.0, 7.1, 7.9], "RPBE": [0.53, 0.61, 6.0, 7.1, 7.9], "bonds_at_the_saddle": "Mo–O 2.79 Å", "log10_prefactor": 12.5}, {"step": "MoO2Cl2* → MoO2Cl2(g)", "rev-vdW-DF2": [4.99, 4.99, -34.5, -25.3, -18.9], "r²SCAN+rVV10": [5.57, 5.57, -40.6, -30.4, -23.3], "optB88-vdW": [4.94, 4.94, -33.9, -24.9, -18.6], "RPBE": [2.88, 2.88, -12.0, -6.7, -3.1], "log10_prefactor": 18.6}, {"step": "MoCl2* → MoCl* + Cl*", "rev-vdW-DF2": [0.04, 0.38, 8.8, 9.5, 10.0], "r²SCAN+rVV10": [-0.01, 0.35, 9.1, 9.8, 10.2], "optB88-vdW": [0.06, 0.4, 8.6, 9.3, 9.9], "RPBE": [0.11, 0.49, 7.7, 8.6, 9.2], "bonds_at_the_saddle": "Mo–Cl 2.88 Å", "log10_prefactor": 12.8}, {"step": "MoCl* → Mo* + Cl*", "rev-vdW-DF2": [-0.3, 0.09, 11.7, 11.9, 12.0], "r²SCAN+rVV10": [-0.32, 0.08, 11.8, 12.0, 12.1], "optB88-vdW": [-0.28, 0.09, 11.7, 11.9, 12.0], "RPBE": [-0.19, 0.14, 11.2, 11.5, 11.6], "bonds_at_the_saddle": "Mo–Cl 2.72 Å", "log10_prefactor": 12.7}, {"step": "Mo* → Mo(s)", "reaction_energy_eV": {"rev-vdW-DF2": -1.12, "r²SCAN+rVV10": -1.18, "optB88-vdW": -1.03, "RPBE": -0.99}}]}]}, "competing_reactions": {"fastest_steps_of_each_reactant_and_ligand": {"MoOCl3*": [{"step": "MoOCl3* → MoOCl2* + Cl*, with no saddle by assumption", "values": "as above"}, {"step": "MoOCl3* → MoOCl2* + Cl*", "rev-vdW-DF2": [-0.36, 0.2, 10.3, 10.6, 10.9], "r²SCAN+rVV10": [-0.29, 0.24, 9.9, 10.3, 10.6], "optB88-vdW": [-0.4, 0.18, 10.5, 10.9, 11.1], "RPBE": [-0.56, 0.17, 10.6, 10.9, 11.1], "bonds_at_the_saddle": "Mo–Cl 3.12 Å", "log10_prefactor": 12.4}, {"step": "MoOCl3* → MoCl3* + O*", "note": "In DFT further bonds parted beyond its top.", "rev-vdW-DF2": [0.12, 0.57, 6.6, 7.6, 8.4], "r²SCAN+rVV10": [0.18, 0.62, 6.0, 7.2, 8.0], "optB88-vdW": [0.08, 0.53, 7.0, 8.0, 8.7], "RPBE": [-0.21, 0.46, 7.8, 8.6, 9.2], "bonds_at_the_saddle": "Mo–O 2.72 Å", "log10_prefactor": 12.6}, {"step": "MoOCl3* → MoOCl3(g)", "rev-vdW-DF2": [5.36, 5.36, -37.1, -27.3, -20.4], "r²SCAN+rVV10": [5.81, 5.81, -41.9, -31.3, -23.8], "optB88-vdW": [5.28, 5.28, -36.2, -26.6, -19.8], "RPBE": [3.18, 3.18, -13.8, -8.1, -4.1], "log10_prefactor": 19.8}], "CH3OH*": [{"step": "CH3OH* → CH3O* + H*", "rev-vdW-DF2": [-1.57, 0.25, 11.6, 11.7, 11.9], "r²SCAN+rVV10": [-1.69, 0.25, 11.5, 11.7, 11.8], "optB88-vdW": [-1.58, 0.28, 11.2, 11.4, 11.6], "RPBE": [-1.29, 0.41, 9.8, 10.3, 10.6], "bonds_at_the_saddle": "O–H 1.18 Å", "log10_prefactor": 13.9}, {"step": "CH3OH* + O* → CH3O* + OH*", "rev-vdW-DF2": [-0.46, 0.17, 11.4, 11.5, 11.6], "r²SCAN+rVV10": [-0.53, 0.15, 11.6, 11.7, 11.7], "optB88-vdW": [-0.47, 0.19, 11.2, 11.3, 11.4], "RPBE": [-0.18, 0.4, 9.0, 9.5, 9.9], "bonds_at_the_saddle": "O–H 1.23 Å, H–O 1.19 Å", "log10_prefactor": 13.0}, {"step": "CH3OH* → CH3OH(g)", "rev-vdW-DF2": [0.84, 0.84, 7.7, 9.1, 10.0], "r²SCAN+rVV10": [0.96, 0.96, 6.4, 8.0, 9.1], "optB88-vdW": [0.87, 0.87, 7.4, 8.8, 9.8], "RPBE": [0.27, 0.27, 13.0, 13.1, 13.1], "log10_prefactor": 16.5}]}, "the_precursor_alone": {"about": "One dose and purge of the precursor on the clean face at 400 °C, in rev-vdW-DF2's simulation.", "gases_given_off_less_taken_up_per_nm2": {"MoOCl3(g)": -42000, "MoCl4(g)": 21000, "MoO2Cl2(g)": 21000, "MoOCl4(g)": 1.0, "MoOCl2(g)": 0.3, "MoCl3(g)": 0.089}, "left_on_each_nm2": {"O*": 8.6, "Cl*": 4.0}, "doubt": "For its gases to leave at 400 °C, the model's crowding has to weaken their binding: MoCl4's by at least 3.1 eV, MoO2Cl2's by at least 2.4 eV, MoOCl4's by at least 3.6 eV and MoOCl2's by at least 2.4 eV. On a real face they may stay, or react in another way.", "one_of_its_routes": "MoOCl3(g) → 1/2 MoCl4(g) + 1/2 MoO2Cl2(g)", "steps": [{"step": "MoOCl3(g) → MoOCl3*", "values": "as above"}, {"step": "MoOCl3* → MoOCl2* + Cl*, with no saddle by assumption", "times": "1/2", "values": "as above"}, {"step": "MoOCl3* + Cl* → MoOCl4*", "times": "1/2", "values": "as above"}, {"step": "MoOCl4* → MoCl4* + O*", "times": "1/2", "values": "as above"}, {"step": "MoCl4* → MoCl4(g)", "times": "1/2", "rev-vdW-DF2": [5.74, 5.74, -42.1, -31.6, -24.3], "r²SCAN+rVV10": [5.91, 5.91, -43.9, -33.1, -25.5], "optB88-vdW": [5.64, 5.64, -41.0, -30.7, -23.5], "RPBE": [3.59, 3.59, -19.2, -12.7, -8.2], "log10_prefactor": 18.9}, {"step": "MoOCl2* + O* → MoO2Cl2*", "times": "1/2", "values": "as above"}, {"step": "MoO2Cl2* → MoO2Cl2(g)", "times": "1/2", "values": "as above"}]}, "by_thermodynamics": {"about": "Each reactant's most favourable overall reaction by itself or with the film, whatever its rate, among the calculated solids and this network's gases, by rev-vdW-DF2's free energy at 300 °C.", "MoOCl3": {"reaction": "Mo(s) + MoOCl3(g) → 3/2 MoCl2(s) + 1/2 MoO2(s)", "electronic energy, and free energy at 200, 300 and 400 °C with each gas at 1 bar, in eV": {"rev-vdW-DF2": [-2.56, -1.25, -0.99, -0.74], "r²SCAN+rVV10": [-2.8, -1.49, -1.23, -0.97], "optB88-vdW": [-2.76, -1.45, -1.2, -0.94], "RPBE": [-0.93, 0.38, 0.64, 0.9]}, "agreement": "The functionals disagree on the sign at 300 °C, where they differ by up to 1.87 eV, or 184% of its mean size."}, "CH3OH": {"reaction": "5/2 Mo(s) + CH3OH(g) → Mo2C(s) + 1/2 MoO2(s) + 2 H2(g)", "electronic energy, and free energy at 200, 300 and 400 °C with each gas at 1 bar, in eV": {"rev-vdW-DF2": [-1.41, -2.13, -2.19, -2.26], "r²SCAN+rVV10": [-1.32, -2.03, -2.09, -2.16], "optB88-vdW": [-1.53, -2.25, -2.31, -2.38], "RPBE": [-0.63, -1.35, -1.41, -1.48]}, "agreement": "The functionals agree on the sign at 300 °C, where they differ by up to 0.90 eV, or 45% of its mean size."}}, "decomposition_in_the_gas": {"method": "Single points in Gaussian bases in our DFT code, on PBE0-D3(BJ) structures, for the single steps that a search with the learned potential OrbMol-v2 found likeliest. Saddles have transition-state theory's rates, and bonds that break without one a ceiling, from rejoining at every collision. The rates are for 10 Pa of the vapour in 100 Pa of N2, and are forward ones alone, so less is lost where the products rejoin. Surfaces, chains and routes of several steps aren't counted, and can be far faster. Against 5 measured rates of silanes' and aluminium alkyls' eliminations at high pressure, the rates were off by a mean factor of 18.1 in ωB97M-V, 19.8 in PBE0-D3(BJ) and 86.0 in r²SCAN-D4. As free-energy barriers, in ωB97M-V, 8 differences between them of over 0.2 eV (0.68 on average) were 29% off, and 100% had the right sign. So ωB97M-V missed our pass mark (tenfold, with differences under 50% off and 85% right in sign). No transition metal's rate was checked, nor the slowing at low pressure. These rates aren't in the simulation.", "MoOCl3": {"fastest_at_400_°C": "MoOCl3 → MoOCl2 + Cl", "doubts": ["Some of these results are doubtful; see the notes after them."], "log10 of a ceiling on the calculated channels' forward rate per second at 200, 300 and 400 °C": {"ωB97M-V": [-18.6, -13.0, -9.1], "PBE0-D3(BJ)": [-19.8, -13.9, -9.9], "r²SCAN-D4": [-22.2, -15.8, -11.4], "ωB97M(2)": [-19.8, -13.9, -9.8], "CCSD(T)": [-18.5, -12.8, -9.0]}, "notes_on_the_results": {"doubts": ["The splitting of Mo2O2Cl6 isn't counted as decomposition. In ωB97M-V, 31.3% of the formula units in 10 Pa are single MoOCl3 at 100 °C, and 100% at 400 °C. The total lacks their reactions with each other, and the oligomers' own channels."]}}, "CH3OH": {"fastest_at_400_°C": "CH3OH → CH3 + OH", "log10 of a ceiling on the calculated channels' forward rate per second at 200, 300 and 400 °C": {"ωB97M-V": [-27.2, -20.1, -15.0], "PBE0-D3(BJ)": [-26.3, -19.3, -14.4], "r²SCAN-D4": [-24.5, -17.9, -13.2], "ωB97M(2)": [-27.5, -20.3, -15.2], "CCSD(T)": [-26.8, -19.7, -14.8]}}}}, "simulated_growth": {"about": "Simulated every 25 °C. Growth is the metal's atoms a nm² in the last cycle, and counts from 0.15. It's unlimited, as in chemical vapour deposition, if it's over 30 or if a dose of the precursor by itself still deposits over a quarter as much after 200 to 1,900 s of it, on the shared steps, which lack any traps or routes that this cycle's add. That deposit may then still be changing, by tenfold or more. What one reactant deposits otherwise is named at about that share, and etching is a net loss of the metal. Such rates assume an endless supply of gas. Self-limited growth needn't be saturated, since the cycle may clear the residues that stop a reactant by itself. A window is where growth is self-limited, the metal's share of the deposit is within 9 at.% of the film's, the precursor doesn't go on depositing with its residues, and no foreign solid is named. One is named only if it's favoured at the end of every dose (in unlimited growth, of the precursor's), among the elements and the incomplete set of compounds, nearly all binary, that were calculated. The face also has to hold over one atom a nm² of each of its foreign elements, even if only in whole ligands, so a solid may be favoured within a window too. Of several, the one that gains most for each of its atoms is named, though another may be more stable. Wherever growth passed those tests as self-limited, up to five cycles were also run with the precursor's dose 100 times as long, and likewise with that of any co-reactant with Al or Zn. The precursor's part of a deposit is its metal, and that co-reactant's is all the rest. Unless that part was then under 4.5 atoms a nm², or under 7.5 times the usual growth, whole runs followed with the dose 10 and 100 times as long, and one that swings gives its mean. A rise from one length to the next is steep if each usual dose's length adds over 0.15 atoms a nm², and over a quarter of the usual growth. Growth doesn't count as self-limited where that part passes 45 atoms a nm² (80 for the precursor on a metal, with a co-reactant of Si or B, or with one of Al or Zn where the precursor alone deposits under 0.15) with or after a steep rise, even if it then levels off. Where the hundredfold dose gave under 45, but over 13.5 and over 22.5 times the usual growth, a dose 1,000 times as long was run too, which counts only if its own rise is steep. All those runs start from the clean face, which a longer dose can poison sooner, so a rise can be missed. The amounts are given up to 400 °C, and not for the further runs. All four functionals put every checked deposition from a halide, a carbonyl or RuO4 too far uphill, by about half of its enthalpy's mean size, so a lack of growth, or etching, may be false even where they agree.", "doubt": "MoCl3 or MoCl4 or MoOCl2 leaves as fast as its vapour pressure in the model allows at 50 to 150 and 350 to 375 °C in optB88-vdW. That rate is an upper bound, and the pressure can be several powers of ten off, so any etching, onset or end of growth there is unsure. Growth counts as self-limited at 550 to 650 °C in rev-vdW-DF2, though it's unlimited at a lower temperature. Only thresholds tell the two apart, so it may still rise in step with the dose. Up to 400 °C the film is etched as MoO2Cl2 in only some functionals (325 °C in RPBE), so that may be their error. Up to 400 °C the film is etched as MoCl4 in only some functionals (350 to 400 °C in RPBE), so that may be their error. Near or below the simulated amounts of O*, DFT's layers rebuild the face or react, so their saturation is unsure, and a real face may go on reacting.", "rev-vdW-DF2": {"outcomes": {"50 to 350 °C": "no growth of Mo", "375 to 525 °C": "unlimited growth", "550 to 650 °C": "self-limited growth"}, "°C": [100, 150, 200, 250, 300, 350, 400], "Mo in a cycle": [0, 0, 0.0059, 0.13, 0.14, 0.14, 0.19], "Mo from the precursor alone": [0, 0, 0.0059, 0.13, 0.14, 0.14, 0.18], "at_350_°C_where_the_cycles_give_no_growth": {"left_on_each_nm2": {"O*": 7.9, "Cl*": 3.7, "C2*": 0.28, "C*": 0.14}, "most_limiting_step": "MoOCl4* → MoOCl4(g), in the dose and purge of MoOCl3. Its barrier on the bare face is 6.07 eV. Made ten times faster both ways, it raises the growth a few cycles later from 0.14 to 1.1, the most of 21 tried that pile up no residue. Over the last 20 of 200 more cycles the mean growth is 1 with that haste, and 0.13 without."}}, "r²SCAN+rVV10": {"outcomes": {"50 to 125 °C": "no growth of Mo", "150 to 650 °C": "no growth of Mo, with solid MoO2 favoured"}, "°C": [100, 150, 200, 250, 300, 350, 400], "Mo in a cycle": [0, 0, 0, 0, 0, 0, 0], "Mo from the precursor alone": [0, 0, 0, 0, 0, 0, 0], "at_400_°C_where_the_cycles_give_no_growth": {"left_on_each_nm2": {"O*": 14}}}, "optB88-vdW": {"outcomes": {"50 to 300 °C": "no growth of Mo", "325 °C": "no growth of Mo, with solid C favoured", "350 to 500 °C": "no growth of Mo", "525 to 575 °C": "self-limited growth", "600 to 625 °C": "no growth of Mo, with solid MoO2 favoured", "650 °C": "etching"}, "°C": [100, 150, 200, 250, 300, 350, 400], "Mo in a cycle": [0, 0, 0.0056, 0.068, 0.07, 0.093, 0.1], "Mo from the precursor alone": [0, 0.0054, 0.0056, 0.067, 0.069, 0.081, 0.076], "at_400_°C_where_the_cycles_give_no_growth": {"left_on_each_nm2": {"O*": 10, "Cl*": 2.2, "C*": 0.13, "C2*": 0.11}, "most_limiting_step": "MoOCl4* → MoOCl4(g), in the dose and purge of MoOCl3. Its barrier on the bare face is 5.98 eV. Made ten times faster both ways, it raises the growth a few cycles later from 0.1 to 1.1, the most of 21 tried that pile up no residue. Over the last 20 of 200 more cycles the mean growth is 1 with that haste, and 0.1 without."}}, "RPBE": {"outcomes": {"50 to 300 °C": "no growth of Mo", "325 to 650 °C": "etching"}, "°C": [100, 150, 200, 250, 300, 350, 400], "Mo in a cycle": [0, 0, 0, 0, 0, -0.56, -2.0], "Mo from the precursor alone": [0, 0, 0, 0, 0, 0, -2.0], "at_300_°C_where_the_cycles_give_no_growth": {"left_on_each_nm2": {"O*": 14}}}, "rev-vdW-DF2, if every adsorbate crowds every other": {"50 to 200 °C": "no growth of Mo", "225 to 450 °C": "no growth of Mo, with solid C favoured", "475 to 500 °C": "unlimited growth, with solid C favoured", "525 °C": "self-limited growth, with solid MoC favoured", "550 to 650 °C": "self-limited growth"}, "rev-vdW-DF2, if a metal atom can join or leave the film with one halogen, as at a kink": {"50 to 250 °C": "no growth of Mo", "275 °C": "unlimited growth", "300 to 325 °C": "no growth of Mo", "350 to 550 °C": "unlimited growth", "575 °C": "growth; the deposit rises steeply with a longer dose of MoOCl3, to several layers", "600 to 625 °C": "self-limited growth", "650 °C": "etching"}}, "one_simulated_cycle": {"about": "Cycle 100 of rev-vdW-DF2's simulation at 375 °C, on each nm². Only the largest amounts are given.", "doses": [{"dose": "MoOCl3", "gases_given_off_less_taken_up": {"MoOCl3(g)": -44000, "MoO2Cl2(g)": 22000, "MoCl4(g)": 22000, "MoOCl4(g)": 0.85, "MoOCl2(g)": 0.17, "MoCl3(g)": 0.05}, "left_after_its_purge": {"O*": 8.4, "Cl*": 3.9, "C*": 0.083, "C2*": 0.076}}, {"dose": "CH3OH", "gases_given_off_less_taken_up": {"H2(g)": 7.5, "CH3OH(g)": -4.0, "CO(g)": 3.4, "HCHO(g)": 0.6, "HCl(g)": 0.035}, "left_after_its_purge": {"O*": 8.4, "Cl*": 3.8, "C*": 0.084, "C2*": 0.077}}]}, "simulated_window_up_to_400_°C": {"rev-vdW-DF2": "none", "r²SCAN+rVV10": "none", "optB88-vdW": "none", "RPBE": "none", "agreement": "No functional has one.", "rev-vdW-DF2, if every adsorbate crowds every other": "none", "rev-vdW-DF2, if the steps whose tops weren't found have no barrier": "none", "rev-vdW-DF2, if a metal atom can join or leave the film with one halogen, as at a kink": "none"}}